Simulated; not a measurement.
{"reaction": "Se(OH) → Se + OH", "what": "Loss of OH from hydroxoselenium as a radical, in the gas", "ligands": {"OH": "hydroxo"}, "about": "Each species is calculated as one uncharged molecule in vacuum, in its lowest form found, whatever its form in a real solid, liquid or vapour. Molecules are chosen to fill series, and some have never been made.", "series": ["Loss of OH from M(OH) as a radical, in the gas", "Loss of X from SeX as a radical, in the gas"], "method": {"program": "The DFT code, in Gaussian basis sets, with all electrons and scalar relativity (X2C).", "structures": "Shapes, conformers and spins were searched with the learned potential OrbMol-v2. The lowest few of each spin were then relaxed in PBE0-D3(BJ), which also gave the harmonic vibrations. That used x2c-TZVPPall on C and H, and the energies' basis on other atoms.", "energies": "Single points on those structures, each with a search for lower electronic states, in x2c-TZVPPall (quadruple zeta from K on) with added diffuse functions, and with no counterpoise correction. Open shells are unrestricted, and so is a singlet where that lowers it. Each species has the spin that is lowest in ωB97M-V, which is the main method. ωB97M(2) is a double hybrid.", "CCSD(T)": "On restricted Hartree–Fock orbitals, in x2c-TZVPPall, plus MP2's change on going to x2c-QZVPPall with added diffuse functions. Hf to Hg instead have cc-pwCVTZ-PP and cc-pwCVQZ-PP, with core potentials. The valence is correlated, with any shells just under it, and the rest is frozen. It isn't extrapolated to a complete basis.", "thermal_terms": "An ideal gas at 1 bar, of rigid rotors with PBE0-D3(BJ)'s unscaled harmonic vibrations. The entropy of modes under about 100 cm⁻¹ is damped by Grimme's formula. Only one conformer counts, so entropies and free energies of floppy molecules are rough. All the methods share these terms, and the spin–orbit shift.", "charges_and_bond_orders": "Intrinsic charges and spin populations come from the DFT code's own form of intrinsic atomic orbitals, and bond orders are Wiberg–Mayer indices in similar orbitals.", "spin_orbit_coupling": "Only degenerate radicals' first-order lowering is counted, from their PBE0 orbitals, or for a free atom from the DFT code's built-in PBE atom."}, "check_against_measurements": "This reaction counts as unchecked, as the check had too few cases like it. On 36 measured main-group bond enthalpies (nearly all to H, halogens or alkyls, and none of them to Ga or In), ωB97M-V is off by a mean of 10 kJ/mol (3.1%), and passes the marks that were set beforehand.", "check_of_the_search": "Of 139 random reactions that were searched again, with 2.5 times the effort and other random starts, 0 of 263 species and 2 of 32 saddles came out over 4 kJ/mol lower. The largest fall in a barrier was 41 kJ/mol (13%). The reaction enthalpies moved by a mean of 0.1 kJ/mol (0.04%). That leaves out 1 whose repeat hadn't ended.", "products_less_reactants": {"enthalpy_at_298_K_kJ_per_mol": {"ωB97M-V": 273.3, "PBE0-D3(BJ)": 274.5, "r²SCAN-D4": 276.7, "ωB97M(2)": 279.2, "CCSD(T)": 265.5}, "agreement": "The 5 values agree on its sign. They span 14 kJ/mol, or 5% of ωB97M-V's.", "its_parts_kJ_per_mol": {"ωB97M-V electronic energy": 292.4, "spin–orbit shift": -12.9, "PBE0-D3(BJ) zero-point energy": -11.4, "heating to 298 K": 5.2}, "PBE0-D3(BJ)_entropy_at_298_K_J_per_mol_K": 108, "ωB97M-V_Gibbs_energy_at_1_bar_kJ_per_mol": {"298 K": 241, "500 K": 219, "700 K": 196}, "D3(BJ)_dispersion's_part_of_PBE0's_value_kJ_per_mol": 2.1}, "the_broken_bond_in_PBE0-D3(BJ)": {"ligand": "OH", "distances_Å": {"Se–O": 1.774}, "bond_order": 1.1, "relaxed_force_constant_N_per_m": 412, "ligand's_intrinsic_charge_e": -0.26, "ligand's_Bader_charge_e": -0.43, "electronic_energy_to_part_the_unrelaxed_fragments_kJ_per_mol": 293, "their_relaxation_afterwards_kJ_per_mol": {"the rest": 0, "the ligand": 0}}, "ceilings_on_the_rate": {"method": "A rough ceiling, as no path was searched: the equilibrium constant, times the rate at which the two products would rejoin if every collision of hard spheres 5 Å across did so, and at most kT/h. A barrier to rejoining, a change of spin or the need to line up makes the real rate lower, perhaps by powers of ten. It's the forward rate alone, in the high-pressure limit, so a small molecule at a reactor's pressure can be far slower, and a surface far faster. The rates aren't checked against measurements, and an error of 10 kJ/mol changes one 8-fold at 300 °C. The methods share their entropies, whose error can be tenfold too, and isn't in the spread.", "200 °C": {"log10_of_the_rate_per_s": {"ωB97M-V": -14.5, "PBE0-D3(BJ)": -14.6, "r²SCAN-D4": -14.8, "ωB97M(2)": -15.1, "CCSD(T)": -13.6}, "spread_across_methods_in_powers_of_ten": 1.5, "in_ωB97M-V": {"set_by": "the products' parting", "ΔH_kJ_per_mol": 275, "log10_of_the_prefactor_of_exp(−ΔH/RT)_per_s": 15.9}}, "300 °C": {"log10_of_the_rate_per_s": {"ωB97M-V": -9.2, "PBE0-D3(BJ)": -9.3, "r²SCAN-D4": -9.5, "ωB97M(2)": -9.7, "CCSD(T)": -8.5}, "spread_across_methods_in_powers_of_ten": 1.2, "in_ωB97M-V": {"set_by": "the products' parting", "ΔH_kJ_per_mol": 276, "log10_of_the_prefactor_of_exp(−ΔH/RT)_per_s": 15.9}}, "400 °C": {"log10_of_the_rate_per_s": {"ωB97M-V": -5.5, "PBE0-D3(BJ)": -5.6, "r²SCAN-D4": -5.8, "ωB97M(2)": -6.0, "CCSD(T)": -4.9}, "spread_across_methods_in_powers_of_ten": 1.1, "in_ωB97M-V": {"set_by": "the products' parting", "ΔH_kJ_per_mol": 276, "log10_of_the_prefactor_of_exp(−ΔH/RT)_per_s": 16.0}}}, "species": [{"species": "Se(OH)", "name": "hydroxoselenium", "formula": "HOSe", "spin": "doublet", "⟨S²⟩_in_ωB97M-V": 0.753, "starts_relaxed": {"by the learned potential": 8, "by DFT, until clearly higher": 3}, "in_PBE0-D3(BJ)": {"bonds_to_the_centre": [{"ligand": "OH", "count": 1, "distances_Å": {"Se–O": 1.774}, "bond_order": 1.1, "relaxed_force_constant_N_per_m": 412, "ligand's_intrinsic_charge_e": -0.26}], "centre's_charge_e": {"intrinsic": 0.26, "Bader": 0.43}, "centre's_intrinsic_spin_population": 0.86, "dipole_moment_D": 1.38, "highest_filled_level_eV": -6.61, "orbital_gap_eV": 2.92, "zero_point_energy_kJ_per_mol": 33.9, "entropy_at_298_K_J_per_mol_K": 252, "strongest_harmonic_infrared_bands_[cm⁻¹,km/mol]": [[722, 58], [1104, 55], [3846, 116]], "atoms_Å": "Se 0.000 0.000 0.000; O -1.707 0.352 0.329; H -1.740 1.112 0.918"}}, {"species": "Se", "name": "selenium atom", "formula": "Se", "spin": "triplet", "⟨S²⟩_in_ωB97M-V": 2.003, "spins_tried": ["singlet", "triplet"], "electronic_energies_of_other_low_spins_over_this_one_kJ_per_mol": {"broken-symmetry singlet (a mixture of spins, with ⟨S²⟩ = 1.01 in ωB97M-V)": {"ωB97M-V": 37.3, "PBE0-D3(BJ)": 37.9, "r²SCAN-D4": 34.9, "ωB97M(2)": 42.4}}, "in_PBE0-D3(BJ)": {"centre's_intrinsic_spin_population": 2.0, "dipole_moment_D": 0.0, "highest_filled_level_eV": -6.86, "orbital_gap_eV": 2.66, "zero_point_energy_kJ_per_mol": 0.0, "entropy_at_298_K_J_per_mol_K": 177, "atoms_Å": "Se 0.000 0.000 0.000"}}, {"species": "OH", "name": "hydroxyl radical", "formula": "HO", "smiles": "[OH]", "spin": "doublet", "⟨S²⟩_in_ωB97M-V": 0.753}], "run_times": ["search over shapes, conformers and spins, with the learned potential OrbMol-v2, 2 runs (2 to 3 atoms): 14 to 15 s each on 4 vCPUs (AMD EPYC, Intel Xeon).", "PBE0-D3(BJ) relaxations and vibrations, in the DFT code, 3 runs (1 to 3 atoms): 5 to 87 s each on 4 vCPUs (AMD EPYC).", "single points in four functionals, with PBE0's charges and bond orders, in the DFT code, 4 runs (1 to 3 atoms): 8 to 50 s each on 4 vCPUs (AMD EPYC).", "CCSD(T) in a triple-zeta basis, and MP2 in a quadruple-zeta one, in the DFT code, 3 runs (1 to 3 atoms): 3 to 25 s each on 4 vCPUs (AMD EPYC).", "PBE0-D3(BJ) single points of the two unrelaxed fragments, in the DFT code (1 atoms): 6 s on 4 vCPUs (AMD EPYC)."]}